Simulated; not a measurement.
{"formula": "PrZnSbO", "space_group": "P4/nmm", "property": "band gap under pressure", "method": {"name": "r²SCAN, from cells of slightly less and more volume with the shape and atoms relaxed, at 0 K", "program": "our DFT code", "known_error": "In our tests of r²SCAN on nine mostly stiff crystals without moments, the gap's dE/d ln V was on average 1.0 eV from the measured one and its dE/dP 7 meV per GPa, though a soft crystal's error per GPa can be many times that; none of those tests used our PAW files with 4f in the core."}, "notes": ["With 4f held in the core, the band edges are those of the other electrons, and the real crystal may have a 4f level between them.", "The remaining notes are on the crystal's structure and ground state.", "Pr is calculated as trivalent, with its 4f electrons held in the core, so their moment and levels are left out. Its PAW file is pslibrary's, regenerated with an added f projector that was set by agreement with VASP.", "Pr's filled 4f level can really lie above the anions' bands, and narrow the gap greatly.", "The ground state's band edges weren't searched for again with spin–orbit coupling, so its gap with that may be too wide. The ground state's two gaps alone don't show whether spin–orbit coupling has inverted the bands.", "With spin–orbit coupling a gap in r²SCAN is usually too narrow, unless the bands are inverted, so it needn't be nearer the real one than the gap without.", "The ground state's values with spin–orbit coupling are our DFT code's without it, plus the changes that VASP finds in r²SCAN, since our DFT code can't add it with our PAW files that hold 4f electrons in the core."], "caution": "Some of these results are doubtful; see the notes after them.", "values": {"gap_slope_with_pressure_meV_per_GPa": -3.7, "gap_slope_with_log_volume_eV": 0.25, "least_direct_gap_slope_with_log_volume_eV": 0.25, "hydrostatic_bulk_modulus_GPa": 66.4}, "structure": {"origin_choice": 2, "cell": {"a": 4.198, "c": 9.61}, "sites": [["Pr", "2c", 0.25, 0.25, 0.3811], ["Zn", "2a", 0.75, 0.25, 0], ["Sb", "2c", 0.25, 0.25, 0.821], ["O", "2b", 0.75, 0.25, 0.5]], "relaxed_in": "r²SCAN", "starting_structure": "a calculated one from the Materials Project"}, "ground_state": {"method": "r²SCAN", "program": "our DFT code", "energy_above_hull_meV_per_atom": 0, "band_gap_eV": 0.38, "band_gap_with_spin_orbit_eV": 0.15, "magnetic_order_without_4f_moments": "none"}, "notes_on_the_results": {"notes": ["With 1% less and more volume (steps of 0.01 in ln V), and the shape and atoms relaxed, the pressure changes by +0.68 and −0.65 GPa, which is a bulk modulus of 66.4 GPa. Each 1% of volume changes a by 0.24% and c by 0.52%.", "The r²SCAN gap changes by −3 meV when squeezed and by +2 meV when stretched, so dE/d ln V is 0.25 eV and dE/dP is −3.7 meV per GPa.", "The gap stays direct, so the least direct gap has nearly the same slope.", "A slope of under 1 eV in the volume is within the method's error, so even its sign is unsure.", "Spin–orbit coupling more than halves the gap in r²SCAN, so these values, which leave it out, may be far off.", "The remaining notes are on the crystal's structure and ground state.", "Without spin–orbit coupling, a narrow gap in r²SCAN of a compound of Sb, Te, Hg or Tl can be too wide as well as too narrow."]}, "run_times": {"this_property": ["Our DFT code, r²SCAN relaxation in a fixed cell, 7 runs (8 atoms, 256 k-points): from 16 s (2 steps) to 26 s (3 steps) on 4 vCPUs (AMD EPYC), summing to 2.2 min.", "Our DFT code, r²SCAN single point with band energies, 3 runs (8 atoms, 128 k-points, bands at 30 k-points): 10 to 11 s each on 4 vCPUs (AMD EPYC), summing to 31 s.", "Together these used 11 vCPU-minutes."]}}